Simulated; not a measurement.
{"formula": "RbPb2NpCl8", "space_group": "Pmmm", "property": "magnetic ground state among collinear orders", "method": {"name": "r²SCAN+rVV10", "program": "dft", "known_error": "On compounds of Ce, Yb and the actinides in our tests, it told rightly whether a magnet has a net moment or is an antiferromagnet in 29 of 41, and gave moments to 30 of 43 that have no magnetic order."}, "notes": ["The moments are spins alone, and a site's is that within a sphere whose radius is about 0.4 of its atom's shortest bond.", "The values with spin–orbit coupling rest on a further run, with no atom moved and the spins started along c. All the others leave it out. A small change in an actinide's spin doesn't show that the coupling matters little.", "A partly filled 5f shell has several states in r²SCAN, and a calculation can end in one that is up to 0.1 eV per atom above the lowest, with another gap and another ranking of the magnetic orders.", "The moments on neptunium are the spins alone, without the orbital moment, which opposes the spin and is usually as large or larger. The real moments on neptunium, and their order, may be quite different, or they may vanish.", "r²SCAN puts the filled 5f levels of neptunium too high and the empty ones too low, so the real gap may be much wider than r²SCAN's, as it was by 1.5 to 2 eV in our tests of three dioxides.", "With spin–orbit coupling a gap in r²SCAN+rVV10 is usually too narrow, so it needn't be nearer the real one than the gap without."], "caution": "Some of these results are doubtful; see the notes after them.", "values": {"magnetic_order": "ferromagnetic", "kind_of_order_is_decided_in_this_method": false, "net_moment_μB_per_formula_unit": 4.0, "magnetisation_T": 0.14, "site_moments_μB": {"Np": 3.75}, "with_spin_orbit": {"sizes_of_spin_moments_μB": {"Np": 3.62}, "net_spin_moment_μB_per_formula_unit": 3.88}, "without_it_on_the_same_k_points": {"sizes_of_spin_moments_μB": {"Np": 3.75}, "net_spin_moment_μB_per_formula_unit": 4.0}, "list_of_orders": null}, "structure": {"cell": {"a": 4.982, "b": 7.111, "c": 9.724}, "sites": [["Rb", "1a", 0, 0, 0], ["Pb", "2t", 0.5, 0.5, 0.2396], ["Np", "1c", 0, 0, 0.5], ["Cl", "2o", 0.5, 0.2699, 0], ["Cl", "2p", 0.5, 0.2231, 0.5], ["Cl", "4u", 0, 0.2558, 0.2757]], "relaxed_in": "r²SCAN+rVV10", "starting_structure": "a calculated one from the Alexandria database"}, "ground_state": {"method": "r²SCAN+rVV10", "program": "dft", "energy_above_hull_meV_per_atom": 54}, "notes_on_the_results": {"notes": ["The crystal's relaxation moved far from the starting structure.", "The crystal's relaxation began in space group P2/m with 12 atoms in the primitive cell, and ended within 0.03 Å of the higher symmetry of space group Pmmm.", "The magnetic order is undecided, since the lowest states are too close to rank with confidence. One of them has opposed spins and no net moment, and the values are for another.", "This is the lowest state found from 13 collinear starts. With the two compared states relaxed and with the full k-points, the best other state lies within 0.1 meV per Np of it.", "The runs that ranked the magnetic orders may have filled the f orbitals differently, so the energies of the first, rougher runs aren't listed.", "A run with spin–orbit coupling can settle in several states, so it was started both afresh and from the saved density of a run without the coupling. The start from the density gives the values with the coupling, since it ended 47 meV per Np atom below the fresh start, which had a gap of 1.20 eV. These starts can't rule out a still lower state. Each run that read the density was on the DFT code, and its time includes a repeat of the run that saved it."]}}